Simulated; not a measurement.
{"formula": "Mg2Nb2MoO8", "space_group": "C2/c", "property": "magnetic ground state among collinear orders", "method": {"name": "r²SCAN+U (U = 2.7 eV on Mo)", "program": "our DFT code", "known_error": "On oxides and halides with a U in our tests, it told rightly whether a magnet has a net moment or is an antiferromagnet in 158 of 184, missed measured ordered moments by 0.3 μB on average, and gave an order to 10 of 11 that really have none. Its competing phases and elements may have used any of our builds. Put on one zero, their energies agreed within 0.13 meV per atom in nine of ten, but about one magnetic run in fifty ended in another state."}, "notes": ["The moments are spins alone, and a site's is that within a sphere whose radius is about 0.4 of its atom's shortest bond. That holds only a third to three quarters of a 4d or 5d ion's spin.", "In r²SCAN+U, our DFT code puts Mo₂O₃, of which our lists have no measured sample, 0.2 eV per Mo below a mixture of Mo and MoO₂, with the metal at its fitted energy. VASP, whose U acts on other orbitals, puts it 0.1 eV above. So the energy of a reaction in which trivalent Mo changes its valence is unsure by a few tenths of an eV per Mo, which can bear on the energy above the hull.", "The gap in r²SCAN+U may be too narrow, but a U on Mo or W can also open a gap in a crystal that is really a metal."], "caution": "Some of these results are doubtful; see the notes after them.", "values": {"magnetic_order": "ferrimagnetic", "kind_of_order_is_decided_in_this_method": true, "net_moment_μB_per_formula_unit": 1.0, "magnetisation_T": 0.079, "site_moments_μB": {"Nb": [0.22, 0.18], "Mo": [1.72, -1.72]}, "list_of_orders_from_another_structure_or_filling": [{"order": "the ground state's order (spins opposed in all of the Mo–Mo pairs at 3.18 Å, all at 4.89 Å and none at 5.96 Å)", "energy_meV_per_magnetic_atom": -79}, {"order": "spins opposed in half of the Mo–Mo pairs at 3.18 Å, half at 4.89 Å and none at 5.96 Å", "energy_meV_per_magnetic_atom": -53}, {"order": "spins opposed in half of the Mo–Mo pairs at 3.18 Å, half at 4.89 Å and all at 5.96 Å", "energy_meV_per_magnetic_atom": -48}, {"order": "spins opposed in all of the Mo–Mo pairs at 3.18 Å, none at 4.89 Å and all at 5.96 Å", "energy_meV_per_magnetic_atom": -37}, {"order": "parallel spins", "energy_meV_per_magnetic_atom": 0}]}, "structure": {"cell": {"a": 19.217, "b": 5.931, "c": 5.207, "beta": 91.16}, "sites": [["Mg", "8f", 0.2271, 0.1389, 0.2413], ["Nb", "8f", 0.1194, 0.3559, 0.7468], ["Mo", "4e", 0, 0.1373, 0.25], ["O", "8f", 0.0601, 0.1298, 0.5972], ["O", "8f", 0.0693, 0.3748, 0.0856], ["O", "8f", 0.187, 0.3975, 0.4412], ["O", "8f", 0.1922, 0.1497, 0.8779]], "relaxed_in": "r²SCAN+U (U = 2.7 eV on Mo)", "starting_structure": "a calculated one from the Alexandria database"}, "ground_state": {"method": "r²SCAN+U", "program": "our DFT code", "energy_above_hull_meV_per_atom": 86}, "notes_on_the_results": {"notes": ["By their coarse meshes of k-points, the list's energies can be several meV off.", "The runs in the list of orders had another structure, spin state or filling of the orbitals than the ground state, so their energies don't measure the coupling of its spins.", "The lowest calculated mixture of competing phases rests on the fitted energy of Mo, with which that metal's compounds are usually off by 0.1 eV for each of its atoms, and seldom by over 0.3. Alloys and other metal-rich compounds of Mo are left out in r²SCAN+U, and one of them might lower the mixture.", "Spins are opposed in all of the Mo–Mo pairs at 3.07 Å.", "This is the lowest state found from ten collinear starts. The list's distances and energies, per Mo, are from rougher runs with fewer k-points, on the structure to which parallel spins first relaxed. With the two compared states relaxed and with the full k-points, this state lies 127 meV per Mo below parallel spins. The list leaves out further states, from −25 up. In the list, the states at −79, −53, −37 and 0 are metals.", "Parallel spins gain 126 meV per Mo by a distortion that changes the crystal's symmetry, to which an opposed order led, and the comparison allows for that.", "In its magnetic order, a distortion shifts atoms by up to 0.09 Å, which is averaged out in the structure that is given. Before that averaging, half of Mo has 6 O (2 at 2.08 and 4 at 2.14 Å) and half has 6 O (2 at 2.11, 2 at 2.12 and 2 at 2.18 Å).", "A U works against bonds between atoms of Mo or W, and favours moments in their place. In our tests the U stretched the Mo–Mo pairs of four halides 0.6 to 0.7 Å beyond their measured lengths, which r²SCAN alone missed by 0.2 to 0.3. It stretched two other crystals' by 0.2, and left several as they were. In this crystal, atoms of Mo or W have moments, and their polyhedra share edges or faces. Not all such neighbours really bond. But if these do, their moments, their couplings and the gap may be false, and a form with shorter bonds may be more stable. An oxide may also seem much more stable than it is: of 36 with such moments, the U lowered the energy above the hull in 28, and by over 100 meV per atom in 11."]}}